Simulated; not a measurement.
{"formula": "Rb2MgGaSb2", "space_group": "Ibam", "property": "electric field gradients and quadrupole couplings", "method": {"name": "r²SCAN+rVV10", "program": "dft", "known_error": "In our tests on 74 crystals, 83 quadrupole couplings of various elements lay typically 10% from the measured ones, and within 25% four times in five, though small ones can be far off."}, "notes": ["The gradients are for atoms at rest. Vzz is the tensor's principal value of largest size. A coupling is the size of eQVzz/h, for the isotope's tabulated quadrupole moment Q (Stone, IAEA, INDC(NDS)-0833, 2021).", "Spin–orbit coupling is left out, which can move the gradients at and beside Sb. In our tests it moved some heavy elements' by next to nothing, and Bi's in Bi₂Se₃ by over half."], "caution": "Some of these results are doubtful; see the notes after them.", "values": {"sites": {"Rb": {"Vzz_1e21_V_per_m2": 0.88, "asymmetry": 0.19, "isotope": "87Rb", "quadrupole_coupling_size_MHz": 2.85, "highest_NQR_line_MHz": 1.44}, "Mg": {"Vzz_1e21_V_per_m2": 0.2, "asymmetry": 0.98, "isotope": "25Mg", "quadrupole_coupling_size_MHz": 0.969, "highest_NQR_line_MHz": 0.257}, "Ga": {"Vzz_1e21_V_per_m2": null}, "Sb": {"Vzz_1e21_V_per_m2": 15.0, "asymmetry": 0.92, "Vzz_axis": "at 38° to its shortest bond (to Ga)", "isotope": "121Sb", "quadrupole_coupling_size_MHz": 197, "highest_NQR_line_MHz": 52.8}}}, "structure": {"cell": {"a": 6.993, "b": 16.321, "c": 6.998}, "sites": [["Rb", "8j", 0.2412, 0.3282, 0], ["Mg", "4a", 0, 0, 0.25], ["Ga", "4b", 0.5, 0, 0.25], ["Sb", "8j", 0.2479, 0.5931, 0]], "relaxed_in": "r²SCAN+rVV10", "starting_structure": "a calculated one from the Alexandria database"}, "ground_state": {"method": "r²SCAN+rVV10", "program": "dft", "energy_above_hull_meV_per_atom": 58, "magnetic_order": "none"}, "notes_on_the_results": {"notes": ["In 10²¹ V/m², Vzz comes out as +0.09 (asymmetry 0.91) at Ga. That isn't given as a value, since it changes much with the k-points.", "By Löwdin's projections, Sb's p orbital along the axis of Vzz holds 1.27 electrons, and the two across it 1.51 each on average. These counts move charge from anions to cations, so they compare only between sites with like neighbours, and to about 0.03 electron. In our tests such counts followed large changes of a gradient, but not always those of about 10%.", "At Rb and Mg, a coarser mesh of k-points may change the gradient by up to a quarter, or by 0.04 × 10²¹ V/m² where it is small.", "Where the asymmetry is near 1, Vzz's sign and axis say little."]}, "run_times": {"this_property": ["r²SCAN+rVV10 single point with electric field gradients, 2 runs (12 atoms): 18 s (243 k-points) and 32 s (480 k-points) on 16 vCPUs (Intel Xeon).", "r²SCAN+rVV10 single point (12 atoms, 243 k-points): 21 s on 16 vCPUs (Intel Xeon).", "Together these used 19 vCPU-minutes."]}}